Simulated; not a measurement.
{"formula": "LiBaIrF6", "space_group": "P312", "property": "refractive index and optical absorption", "method": {"name": "r²SCAN by independent particles, moved to HSE06's gap, without excitons, local fields, phonons or spin–orbit coupling", "program": "dft", "known_error": "In our tests on 54 crystals with direct gaps over 1.2 eV, it missed the refractive index measured below the gap by 3% on average, while Abbe numbers were about a quarter too high, and absorption near the edge was often only half the measured."}, "notes": ["If p, d or f levels of Ir form a band edge, spin–orbit coupling mixes them, which can brighten a weak or forbidden transition, though not one that parity forbids.", "If this gap lies between the filled and the empty d levels of Ir, excitations within that shell can absorb light far below it.", "The onsets share the error of HSE06's gap. We have no test on such crystals, and in our tests on nine compounds of Pd, Pt or Ir without moments, none an oxide, fluoride or chloride, HSE06 missed the measured gap by 0.3 eV on average, either way.", "Coordinates of k are in the reciprocal axes of the conventional cell.", "The remaining notes are on the crystal's structure and ground state.", "In our tests on compounds of Rh, Ir, Pd, Pt or Au with oxygen or a halogen, the gap in r²SCAN was typically 30 to 50% narrower than HSE06's, which may itself be too wide.", "With spin–orbit coupling a gap in r²SCAN is usually too narrow, so it needn't be nearer the real one than the gap without."], "caution": "Some of these results are doubtful; see the notes after them.", "structure": {"cell": {"a": 5.339, "c": 5.643}, "sites": [["Li", "1a", 0, 0, 0], ["Ba", "1d", "1/3", "2/3", 0.5], ["Ir", "1e", "2/3", "1/3", 0], ["F", "6l", 0.3389, 0.0334, 0.8027]], "relaxed_in": "r²SCAN", "starting_structure": "a calculated one from the Alexandria database"}, "values": {"refractive_index_at_long_wavelengths": 1.54, "electronic_permittivity": 2.36, "refractive_index_at_589_nm": 1.55, "birefringence_at_long_wavelengths": 0.005, "birefringence_at_589_nm": 0.005, "abbe_number": 71, "onset_of_direct_absorption_at_1_per_μm_eV": 4.76, "onset_above_band_gap_eV": 0.06, "onset_of_direct_absorption_at_10_per_μm_eV": 8.79, "direct_absorption_at_589_nm_per_μm": 0, "efficiency_of_an_ideal_solar_cell_0.5_μm_thick_by_direct_absorption_percent": 0.0}, "ground_state": {"method": "r²SCAN", "program": "dft", "energy_above_hull_meV_per_atom": 72, "magnetic_order": "none"}, "notes_on_the_results": {"notes": ["Every transition is moved up by 1.65 eV, which makes the least direct gap 4.71 eV, as in HSE06. That is also its band gap, to within 0.02 eV.", "The transition across r²SCAN's least direct gap, at a point near k = (0.32, 0.32, 0.33), is forbidden or nearly so: its Kane energy 2|p|²/m is under 0.01 eV. No transition at that point up to 3.0 eV higher has a mean Kane energy of 1 eV.", "The polarisations' onsets lie close together: their spread, from where one reaches 1 per μm to where all do, is 0.05 eV.", "Up to 12 eV, the mean ε₂, smoothed by 0.1 eV, has peaks of 0.19 at 8.1 eV, 2.9 at 9.3 eV and 5.2 at 10.1 eV.", "Spin–orbit coupling, which is left out, narrows the least direct gap by 0.35 eV, and may move the onsets by as much."]}, "run_times": {"this_property": ["HSE06 single point with band energies (9 atoms, 4×4×4 k-mesh, bands at 4 k-points): 35 s on 16 vCPUs (Intel Xeon).", "r²SCAN single point with independent-particle optics (9 atoms, 150 k-points, 75-point k-mesh for the optics, 76 bands, k·p interpolation between the k-points): 39 s on 4 vCPUs (Intel Xeon).", "r²SCAN single point with independent-particle optics (9 atoms, 150 k-points, 1 k-point for the optics, 26 empty bands): 15 s on 4 vCPUs (Intel Xeon).", "Together these used 13 vCPU-minutes."]}}